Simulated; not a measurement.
{"property": "capture of carriers at a defect's level", "host": "crystalline InGaZnO₄, with Ga and Zn ordered in rows", "formula": "InGaZnO4", "space_group": "P2/m", "defect": "Ga on a site of Zn next to a vacancy of In", "symbol": "Ga_Zn–v_In", "level": "(+1/0)", "lies_on": "site 2 of In's 2 kinds (6 O at a mean 2.19 Å in the crystal)", "method": "Every value is calculated by DFT, and not measured, in our plane-wave PAW DFT code. Each is under its method's name: the screened hybrid HSE06; DD-r²SCAN, which is r²SCAN with a share of 1/ε∞ = 0.247 of unscreened exact exchange; the middle-range hybrid HISS; or plain r²SCAN, whose gap is too narrow. The cell has 168 sites, on r²SCAN's lattice, with one mean-value k-point and smooth cutoffs centred on 510 eV (HSE06 and HISS) and 540 eV (DD-r²SCAN and r²SCAN). Each charge's start came from a search of many sites, shapes and spins in r²SCAN and HSE06, on an earlier build. HSE06 relaxed those starts. To find two states that a downhill path joins, one charge's structure is then given the other charge and relaxed. Each method relaxed both states at those spins, and followed each along the line through the minima, with closed shells kept unpolarised. Lower electronic states were searched for at both minima's structures, and not at the other points. The points take a looser SCF tolerance than the default, which moved a test's energy by under 0.2 meV. Where the carrier leaves its orbital on the defect, the difference of the two curves is extended as a straight line. Levels have Kumagai and Oba's correction (Phys. Rev. B 89, 195205), and count from that method's own band edges. The ions beyond the cell are added, as a second vibration that a point charge displaces, to the relaxation energies, Huang–Rhys factors, light, barriers and cross-sections. Cross-sections follow Alkauskas, Yan and Van de Walle (Phys. Rev. B 90, 075202), on each method's anharmonic curves. All take HSE06's electron–phonon coupling with the bands within 26 meV of the edge, uncorrected for the cell's charge, and a point charge's Sommerfeld factor at HSE06's harmonic mean mass. That analysis is by our own code. There is no spin–orbit coupling, dispersion term, vibrational entropy or narrowing of the gap by vibrations.", "lab_check": {"result": "This kind missed most of the marks that were set before it was compared with measurements. Only its levels passed. The figures are HSE06's, mostly for Si, Ge and GaN, and no gate oxide or silicon nitride was checked.", "levels": "Passed in HSE06 and DD-r²SCAN, and missed in the other two. 55 of 57 were found, and missed by 0.13 eV on average (10% of the gap), and by up to 0.67. DD-r²SCAN's missed by 0.13, HISS's by 0.18 and r²SCAN's by 0.28. Differences within a host missed by 0.14 eV, which is 90% of their mean size, though those over 0.2 eV had the right sign in 93% of pairs. The only three in oxides (Ga₂O₃ and ZnO) were all about 0.4 eV too shallow (34 to 71% of their depth). HSE06's gaps of GaN and AlN are 8% too narrow, and the other hybrids' 5 to 16% too wide. Oxides' gaps may be further off.", "relaxation_energies": "Missed. 20 were too large by 0.17 eV on average (53% of the measured mean), as an offset and not a factor, and the other hybrids' were larger still. In GaN about 0.07 eV of that comes from how the measured ones are defined. Changes within a host were good to 28%, and those over 0.1 eV had the right sign in 96% of pairs. Ten phonon energies were 37% too low, largely as they leave out the ions beyond the cell.", "light": "Missed. All 16 energies were too low, by 0.45 eV on average (17%; DD-r²SCAN's missed by 12% and HISS's by 11%) and by up to 1.3 in ZnO, though changes over 0.2 eV within a host all had the right sign. Ten widths in GaN were within 11% on average, but their order was unreliable.", "cross_sections": "Missed badly. 30 of 44 got a value. The 16 that release under three times their relaxation energy were off by a median factor of 10, and by up to 10⁵. The other 14 were off by a median factor of about 6,000, and by up to 10¹⁰ or more, nearly all too low, as were all 7 at attractive centres.", "barriers": "Missed. The cross-sections' own had a value for only 11, which missed by 0.02 eV on average, or as much as their size. Of the 16 classical barriers on the curves, 8 were under 0.1 eV, and the rest were 0.12 to 2.3 eV. So a high barrier or a small cross-section here doesn't show that the real capture is slow."}, "known_error": "A random sample, of 69 levels of 25 defects, was repeated in HSE06 in a cell about twice as large, at one k-point. In gaps over 2 eV the levels moved by 0.3% of the gap on average, the relaxation energies by 1.5% of their mean and the barriers by 5% of theirs. In narrower gaps those were 1.3%, 7% and 27%, the last mostly in a few cases. Cross-sections typically moved under twofold, but at worst by over 10⁵ (in Ge). By the later, fuller set of those repeats, about one in nine distances between the minima, and one in seven Huang–Rhys factors, moved by 10% or more. Searching 26 crossings in all coordinates changed their barriers by about 20% of their mean, and lowered 5 by over 0.1 eV. In a small cell, VASP's HSE06 repeated 172 sums of the two relaxation energies to 0.3% of their mean in the wider gaps, and to 0.5% in the narrower. In one more it ended in another electronic state, and was 55% higher. A barrier that rests on an extended curve is rough. Searching 61 defects again, with three times the random moves, found a lower state at 7 of their 183 stable charges (4%).", "definitions": "Q is the mass-weighted distance along the straight line from the higher charge's minimum (x = 0) to the lower's (x = 1). A charge's relaxation energy is its energy at the other's structure above its own minimum. Its phonon energy is from the cell's curvature along Q about that minimum, and its Huang–Rhys factor counts the phonons in its relaxation. A barrier on the curves is the least classical energy at which the two states meet, with the carrier at its band's edge. Tunnelling or a crossing off the line can make a real activation energy far lower, and a repulsive centre's field adds to it. Marcus's is (released − λ)²/4λ, for the mean relaxation energy λ, where the two are within twofold. A capture is inverted if it releases more than the final charge's relaxation energy. Light's energies are vertical ones, between the level and that band's edge. They're given where they lie in the gap and both charges keep the carrier on the defect, and don't show that it glows. A width is at half height, for a Gaussian. It takes one vibration along the line for all those in the cell, and so is narrower than they would give wherever soft and stiff ones both take part. A cross-section is for direct capture by many phonons alone, into one final structure, and is the coefficient over √(3kT/m), with the density-of-states mass. It leaves out capture through excited or hydrogen-like states, other vibrations, Auger capture and light, so a real one can be far larger. The carrier is taken to be in its band, though many oxides trap holes by themselves. A host's atom between the sites, with an empty site beside it, has sometimes just swung aside by about 1 Å, with its bonds whole. A small v is a vacancy.", "notes_with_values_in_HSE06_unless_they_name_another_method": ["Some of these results are doubtful; see the notes after them."], "band_gap_eV": {"HSE06": 3.02, "DD-r²SCAN": 4.08, "HISS": 4.04, "r²SCAN": 1.79}, "level_above_valence_band_eV": {"HSE06": 0.53, "DD-r²SCAN": 1.21, "HISS": 1.13}, "distance_between_the_minima_u½Å": {"HSE06": 3.37, "DD-r²SCAN": 3.48, "HISS": 3.58}, "longest_move_of_an_atom_Å": {"HSE06": 0.21, "DD-r²SCAN": 0.22, "HISS": 0.23}, "part_of_each_relaxation_energy_from_ions_beyond_the_cell_eV": 0.26, "states": [{"charge": 1, "net_spin_μB": 1, "structure_in_HSE06": "One Ga lies on a 5-fold site of Zn, with 5 O at 1.84 to 2.33 Å. A 6-fold site of In is empty, 3.52 Å from the Ga.", "relaxation_is_a_rough_one_from_an_extended_curve_in": "HSE06", "relaxation_energy_eV": {"HSE06": 1.12, "DD-r²SCAN": 1.32, "HISS": 1.46}, "phonon_energy_meV": {"HSE06": 26, "DD-r²SCAN": 27, "HISS": 27}, "Huang_Rhys_factor": {"HSE06": 37.0, "DD-r²SCAN": 43.0, "HISS": 47.0}}, {"charge": 0, "net_spin_μB": 2, "structure_in_HSE06": "One Ga lies on a 5-fold site of Zn, with 5 O at 1.83 to 2.34 Å. A 6-fold site of In is empty, 3.53 Å from the Ga.", "relaxation_energy_eV": {"DD-r²SCAN": 1.44, "HISS": 1.54}, "phonon_energy_meV": {"HSE06": 31, "DD-r²SCAN": 31, "HISS": 32}, "Huang_Rhys_factor": {"HSE06": 34.0, "DD-r²SCAN": 41.0, "HISS": 44.0}}], "electron_capture": {"reaction": "Ga_Zn–v_In(+1) + e⁻ → Ga_Zn–v_In(0)", "centre": "attractive", "energy_released_eV": {"HSE06": 2.49, "DD-r²SCAN": 2.87, "HISS": 2.91}, "barrier_rests_on_an_extended_curve_in": "HSE06, DD-r²SCAN and HISS", "Marcus's_barrier_eV": {"HSE06": 0.38, "DD-r²SCAN": 0.4, "HISS": 0.34}, "emitted_light_eV": {"HSE06": 1.29, "DD-r²SCAN": 1.44, "HISS": 1.38}, "its_width_at_0_K_eV": {"DD-r²SCAN": 0.51, "HISS": 0.53}, "no_cross_section": "No usable electron–phonon coupling was obtained."}, "hole_capture": {"reaction": "Ga_Zn–v_In(0) + h⁺ → Ga_Zn–v_In(+1)", "centre": "neutral", "energy_released_eV": {"HSE06": 0.53, "DD-r²SCAN": 1.21, "HISS": 1.13}, "barrier_on_the_curves_eV": {"DD-r²SCAN": 0.0, "HISS": 0.02}, "Marcus's_barrier_eV": {"HSE06": 0.09, "DD-r²SCAN": 0.01, "HISS": 0.02}, "absorbed_light_that_frees_the_carrier_eV": {"HSE06": 1.73, "DD-r²SCAN": 2.65, "HISS": 2.67}, "no_cross_section": "No usable electron–phonon coupling was obtained."}, "agreement_between_methods": {"the_level_lies": {"in the gap's lower half": "HSE06, DD-r²SCAN and HISS"}, "the_lower_barrier_on_the_curves_is": {"the hole's": "HSE06, DD-r²SCAN and HISS"}, "the_electron's_capture_is": {"inverted": "HSE06, DD-r²SCAN and HISS"}, "the_hole's_capture_is": {"not inverted": "HSE06, DD-r²SCAN and HISS"}, "range_of_λ_among_the_hybrids_as_percent_of_its_mean": 25}, "atoms_in_HSE06": {"orbital_that_takes_the_carrier": "By Löwdin's projections at x = 0.5 and one k-point, which can make like atoms differ, it has 80% on O9 (mostly p), and 2% on the half of the atoms that is furthest from the defect.", "bonds_and_near_distances_that_change_most_Å_from_+1_to_0": ["Ga2–O13 2.016 → 2.214", "Ga2–O9 2.027 → 1.849", "In2–O9 2.288 → 2.110", "O9–In1 2.289 → 2.113", "In2–O11 2.198 → 2.303", "O12–In1 2.191 → 2.291", "O1–O7 3.580 → 3.647", "O1–O6 4.692 → 4.745", "O1–O8 3.591 → 3.627"], "shortest_distances_between_a_vacancy's_neighbours_Å": ["O–O 3.09 → 3.09 (2.86 in the perfect crystal)", "O–O 3.10 → 3.12 (2.86 in the perfect crystal)", "O–O 3.10 → 3.12 (2.86 in the perfect crystal)", "O–O 3.11 → 3.14 (2.86 in the perfect crystal)", "O–O 3.22 → 3.22 (2.95 in the perfect crystal)", "O–O 3.22 → 3.23 (2.95 in the perfect crystal)"], "columns": "atom | place at x = 0, in Å from the defect's middle | move to x = 1, in Å | moments at x = 0 and 1, in μB | Bader charges likewise", "nearest_atoms": ["Ga1 | 0.84 0.48 1.47 | 0.00 0.01 0.00 | 0.00 0.00 | 1.99 1.99", "O1 | 0.94 0.54 -0.36 | 0.04 0.02 0.02 | 0.00 0.01 | -1.30 -1.31", "O2 | 2.46 -0.40 1.85 | 0.00 0.01 0.02 | 0.00 0.00 | -1.35 -1.35", "O3 | 0.89 2.33 1.84 | -0.01 0.01 0.04 | 0.00 0.00 | -1.35 -1.35", "O4 | -0.78 -0.46 1.78 | 0.00 0.01 0.00 | 0.00 0.00 | -1.33 -1.34", "O5 | 0.92 0.53 3.81 | 0.00 0.00 0.01 | 0.00 0.00 | -1.34 -1.34", "O6 | -2.63 -1.52 -2.60 | 0.00 0.00 -0.01 | 0.87 0.87 | -0.73 -0.73", "O7 | -2.64 0.52 -0.27 | -0.03 0.02 0.01 | 0.01 0.01 | -1.30 -1.31", "O8 | -0.87 -2.56 -0.28 | 0.00 0.01 0.00 | 0.01 0.01 | -1.30 -1.30", "O9 | -0.81 1.61 -2.69 | 0.01 0.03 0.03 | -0.88 0.01 | -0.74 -1.32", "O10 | 0.99 -1.51 -2.69 | -0.01 0.00 -0.01 | 0.88 0.88 | -0.74 -0.75", "In1 | -2.52 2.33 -1.34 | 0.09 -0.05 -0.13 | -0.01 0.00 | 1.99 1.99", "In2 | 0.88 2.38 -1.36 | -0.09 -0.05 -0.12 | -0.01 0.00 | 1.99 1.99", "Ga2 | -0.82 1.43 -4.71 | 0.00 0.03 0.20 | -0.01 0.00 | 2.00 1.99", "O11 | 2.54 3.37 -0.31 | -0.03 -0.02 -0.02 | 0.00 0.00 | -1.33 -1.33", "O12 | -4.17 3.34 -0.32 | 0.03 -0.02 -0.03 | 0.00 0.00 | -1.33 -1.33", "O13 | -0.80 1.42 -6.72 | 0.00 0.02 0.01 | 0.00 0.00 | -1.34 -1.34"]}, "curves_in_HSE06": {"columns": "x | Q in u½Å | the cell's energy in eV above its own minimum, of Ga_Zn–v_In(+1) | of Ga_Zn–v_In(0). Brackets mark a point that the curve leaves out, as one charge's electrons are changing their state there or before it, and a dash one that wasn't obtained.", "points": ["-1.65 | -5.55 | 2.624 | (3.987)", "-1.22 | -4.12 | 1.411 | (2.694)", "-0.80 | -2.71 | 0.602 | (1.804)", "-0.39 | -1.31 | 0.140 | (1.253)", "0.00 | 0.00 | 0.000 | (0.943)", "0.25 | 0.84 | 0.058 | 0.618", "0.50 | 1.69 | 0.231 | 0.292", "0.75 | 2.53 | 0.499 | 0.077", "1.00 | 3.37 | (0.634) | 0.000", "1.34 | 4.53 | (0.794) | 0.160", "1.66 | 5.58 | (1.242) | 0.622", "1.96 | 6.61 | (2.024) | 1.425", "2.27 | 7.64 | (3.205) | 2.629"]}, "host_crystal": {"primitive_cell_Å": ["6.6346 0.0248 0.0275", "-1.6479 2.8543 0.0000", "1.6985 0.9806 8.6074"], "supercell_matrix": [[-2, -3, 1], [0, 3, -1], [-1, -3, -1]], "nearest_image_Å": 13.2, "means_over_directions_in_r²SCAN": {"optical_permittivity": 4.05, "static_permittivity": 11.9, "mean_longitudinal_optical_phonon_meV": 70}, "masses_of_one_band_and_valley_in_HSE06": {"electron": {"density_of_states": 0.25, "harmonic_mean": 0.25}, "hole": {"density_of_states": 2.1, "harmonic_mean": 1.7}}}, "notes_on_the_results": {"notes_with_values_in_HSE06_unless_they_name_another_method": ["This Ga_Zn–v_In(+1) lies 0.75 eV above the lowest that was found at that charge, which lies on site 1 of In's 2 kinds (6 O at a mean 2.19 Å in the crystal). The level between the two charges' lowest states, which needs a change of site, is at 1.28 eV from the valence band's edge.", "Ga_Zn–v_In(+1) has opposed moments, and may be a broken-symmetry stand-in for its true spin state.", "Ga_Zn–v_In(0) is never the lowest charge (a negative U), by at least 0.26 eV: +1 and -1 are equal at 1.02 eV from the valence band's edge, though their lowest states and its own aren't all on one kind of site.", "The search for starts, in HSE06 or r²SCAN, met a state a little under its own lowest Ga_Zn–v_In(0), at this charge or another, in which the host had rearranged further or another defect had formed. That state wasn't taken as a start.", "In HSE06, DD-r²SCAN and HISS Ga_Zn–v_In(0) changes its electronic state on the way to the conduction band, probably as its remaining hole hops to the carrier's atom. Its curve is extended from before that change.", "In HSE06 the curves leave out one or more points at or between the minima, from where the energy or slope breaks from their trend, so barriers beyond that are less sure.", "In r²SCAN a carrier spread over the cell on relaxing, so there are no values."]}, "run_times": ["HSE06 relaxation and search for lower electronic states in our DFT code, 4 runs (167 atoms): 30 to 70 s each on one H100.", "HSE06 in our DFT code: both charges' relaxations, the points of both curves, and the searches for lower electronic states (167 atoms): 400 s on one H100.", "HSE06 relaxation of the perfect supercell, and band edges in the primitive cell, in our DFT code (168 atoms): 20 s on one H200.", "HSE06 electron–phonon couplings with the band edges in our DFT code (167 atoms): 126 s on one H100.", "DD-r²SCAN in our DFT code: both charges' relaxations, the points of both curves, and the searches for lower electronic states (167 atoms): 485 s on one H100.", "DD-r²SCAN relaxation of the perfect supercell, and band edges in the primitive cell, in our DFT code (168 atoms): 27 s on one H200.", "HISS in our DFT code: both charges' relaxations, the points of both curves, and the searches for lower electronic states (167 atoms): 486 s on one H100.", "HISS relaxation of the perfect supercell, and band edges in the primitive cell, in our DFT code (168 atoms): 41 s on one H200.", "r²SCAN in our DFT code: both charges' relaxations, the points of both curves, and the searches for lower electronic states (167 atoms): 1,988 s on 32 vCPUs (AMD EPYC 9755).", "r²SCAN relaxation of the perfect supercell, and band edges in the primitive cell, in our DFT code (168 atoms): 18 s on 32 vCPUs (AMD EPYC)."]}